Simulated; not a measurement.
{"formula": "MgV4O9", "space_group": "P4/n", "property": "a calculation that gave no result", "of": {"calculation": "magnetocrystalline anisotropy", "settings": {"functional": "r2SCAN", "self-consistent": false}}, "method": {"name": "magnetocrystalline anisotropy, for the crystal as relaxed in r²SCAN+U (U = 1 eV on V)", "program": "dft"}, "notes": ["The remaining notes are on the crystal's structure and ground state.", "r²SCAN+U can choose the wrong magnetic order, or give one to a crystal that really has none.", "A U can give moments to a compound with one d electron that really has none, as it does the metal SrVO₃, and VO₂, whose ions really pair."], "structure": {"origin_choice": 2, "cell": {"a": 8.165, "c": 4.821}, "sites": [["Mg", "2c", 0.25, 0.25, 0.317], ["V", "8g", 0.0338, 0.6584, 0.1401], ["O", "2a", 0.25, 0.75, 0], ["O", "8g", 0.0138, 0.3164, 0.5376], ["O", "8g", 0.0472, 0.1455, 0.0426]], "relaxed_in": "r²SCAN+U (U = 1 eV on V)", "starting_structure": "a calculated one from the Alexandria database"}, "ground_state": {"method": "r²SCAN+U", "program": "dft", "energy_above_hull_meV_per_atom": 57, "magnetic_order": "antiferromagnetic"}, "notes_on_the_results": {"notes": ["The anisotropy is not settled, since the spins' response to spin–orbit coupling could not be solved in second variation. Self-consistent runs, which don't need that response, weren't made."]}, "run_times": {"this_calculation": ["r²SCAN single point with force-theorem magnetic anisotropy, stopped by an error (28 atoms, 45 k-points, spin-polarised): 51 s on 16 vCPUs (AMD EPYC).", "r²SCAN single point (28 atoms, 45 k-points, spin-polarised): 59 s on 4 vCPUs (AMD EPYC).", "pymatgen, Ewald sums of magnetic dipoles: 1 s on 4 vCPUs (AMD EPYC).", "Together these used 18 vCPU-minutes."]}}